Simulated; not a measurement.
{"material": "amorphous Ge₄₇Se₅₃", "family": "selector and phase-change alloys", "design": {"base": "Se", "second": "Ge", "second_percent": 47, "third": null, "third_percent": 0, "fourth": null, "fourth_percent": 0}, "nominal_atomic_percent": {"Ge": 47.0, "Se": 53.0}, "method": "One cell of this glass, which learned potentials quenched from the melt and DFT then relaxed. One cell's values scatter about the glass's. The melts were cooled under a load, which was chosen to bring six trial glasses near their measured densities. So fast a quench leaves more disorder than a real glass has, and the composition may really crystallise or unmix. VASP then calculated the cells in r²SCAN+rVV10 at one k-point, without spin. A cell counts as relaxed if no force is over 0.15 eV/Å. A learned potential proposes how the ions follow a strain or a field, and directions in which it slides are pinned. That can leave one cell's modulus a fifth too high. The moduli are Voigt's averages, an upper bound. Neighbours are counted within 0.4 Å of the sum of their covalent radii but not across four-membered rings, and their means are over the atoms. The mean bond length averages each kind of bond's median. The formation energy is from the elements' crystals and molecules, whose runs had their own cutoff and k-meshes, with no correction. The electrons' responses are plain r²SCAN's. The spectrum is of independent electrons on a finer mesh, with the empty bands raised by HSE06's shift. Tauc's line is fitted where α is 100,000 to 400,000 per cm. The index is at 1550 nm, from that spectrum alone. The index leaves out the defects' absorption, below the Tauc gap or under 0.25 eV in r²SCAN. A nearly gapless cell's index can be a fifth from the others'.", "check_against_measurements": {"summary": "Against measurements on chalcogenide films and glasses, this method's mean error, and its root-mean-square error in a change, were: density 3% low and 4% (32 cases, and 1 with no value); Young's modulus 14% low and 20% (32 cases); index 7% high and 11% (18 cases); dielectric constant κ 4% high and 24% (8 cases, and 2 with no value); Tauc gap 22% low and 29% (27 cases). Over amorphous materials of all sorts, they were 1% high and 2% for 50 bond lengths, and 1% high and 13% for 53 coordination numbers. Between like materials the Tauc gap did no better than predicting no change. There were too few cases to judge dielectric constant κ. No formation energy or thermal conductivity was compared.", "properties": {"density": {"bar": "met", "least_change_taken_as_resolved": "10%"}, "Young's modulus": {"bar": "missed, with an error in a change of 20%, against a bar of 13% and 44% for predicting no change", "least_change_taken_as_resolved": "22%"}, "refractive index": {"bar": "missed, with an error in a change of 11%, against a bar of 3.5% and 22% for predicting no change", "least_change_taken_as_resolved": "13%"}, "mean bond length": {"bar": "missed, with an error in a change of 2.7% among films, against a bar of 2% and 22% for predicting no change", "least_change_taken_as_resolved": "4%"}, "mean coordination number": {"bar": "missed, with an error in a change of 13% (15% among films), against a bar of 10% and 69% for predicting no change", "least_change_taken_as_resolved": "17%"}}, "failed": {"Tauc gap, between like materials": "an error in a change of 29%, against a bar of 9% and 24% for predicting no change"}}, "atoms_in_the_cell": {"Ge": 47, "Se": 53}, "density_g_per_cm3": 4.707, "youngs_modulus_gpa": 28.934, "mean_coordination": 2.96, "mean_bond_length_angstrom": 2.458, "formation_energy_ev_per_atom": -0.137, "static_dielectric_constant": 18.889, "refractive_index": 3.313, "tauc_gap_ev": 0.848, "bulk_modulus_gpa": 21.914, "shear_modulus_gpa": 11.303, "electronic_dielectric_constant": 10.256, "hse06_gap_between_levels_at_gamma_ev": 0.697, "failures": [], "structure_from_the_learned_potential": {"cubic_cell_side_angstrom": 13.833, "positions_angstrom": {"Ge": [[11.753, 8.065, 2.415], [1.29, 9.226, 10.404], [10.041, 11.067, 4.481], [6.644, 2.871, 3.445], [9.407, 1.653, 12.537], [2.415, 13.338, 10.461], [4.581, 0.524, 9.625], [0.59, 4.758, 11.331], [8.672, 6.764, 12.531], [11.128, 11.463, 13.05], [8.594, 9.024, 4.813], [5.411, 1.468, 11.765], [0.101, 2.328, 3.863], [7.916, 13.564, 5.739], [4.268, 10.638, 3.256], [9.169, 6.078, 2.689], [3.141, 5.534, 0.399], [6.154, 13.512, 7.645], [1.397, 1.932, 0.739], [7.259, 4.459, 10.105], [1.581, 7.539, 0.93], [13.314, 13.022, 4.667], [10.42, 12.213, 2.276], [4.079, 7.218, 9.803], [11.365, 0.077, 12.304], [7.114, 11.53, 8.844], [6.674, 0.538, 2.381], [5.399, 5.744, 13.123], [0.346, 7.4, 8.964], [8.338, 0.275, 0.534], [1.854, 10.292, 0.903], [5.136, 7.356, 7.043], [8.814, 5.004, 0.416], [3.326, 6.29, 3.734], [3.794, 10.786, 8.06], [9.58, 9.433, 9.332], [8.809, 3.13, 7.237], [12.852, 1.772, 6.917], [4.474, 12.586, 13.756], [11.592, 2.541, 9.025], [6.383, 7.775, 4.848], [2.374, 1.0, 6.138], [0.261, 0.832, 10.626], [12.41, 7.855, 12.141], [11.764, 8.676, 6.596], [5.604, 2.2, 7.012], [7.665, 2.097, 10.804]], "Se": [[4.667, 2.3, 4.829], [10.055, 12.591, 6.306], [4.891, 8.006, 2.921], [1.858, 10.561, 3.313], [12.198, 6.657, 10.086], [8.517, 2.064, 5.058], [13.412, 6.458, 13.792], [12.106, 13.513, 9.998], [10.777, 4.341, 7.284], [8.753, 1.259, 8.757], [6.299, 13.046, 12.362], [3.664, 5.673, 5.957], [13.455, 9.973, 11.899], [1.108, 6.92, 3.243], [13.638, 7.195, 6.682], [7.784, 9.714, 7.507], [8.928, 11.692, 10.333], [2.428, 3.675, 12.84], [6.891, 4.532, 7.676], [9.158, 8.467, 2.368], [10.29, 0.719, 2.019], [3.597, 2.354, 8.357], [4.989, 4.953, 10.836], [13.287, 1.607, 12.771], [1.397, 0.377, 3.531], [11.87, 1.41, 4.695], [10.517, 3.484, 13.678], [6.756, 3.896, 0.068], [8.795, 6.246, 10.209], [3.185, 8.893, 6.85], [13.739, 3.532, 1.906], [0.769, 3.281, 5.98], [4.509, 10.321, 0.655], [7.481, 5.656, 4.352], [1.623, 11.315, 9.16], [11.382, 5.764, 3.358], [12.447, 11.434, 1.335], [4.374, 0.206, 1.771], [2.3, 12.854, 12.771], [0.408, 2.905, 9.452], [8.863, 11.688, 0.468], [6.587, 7.806, 13.032], [4.286, 12.448, 6.434], [2.029, 5.728, 9.27], [10.233, 8.558, 12.802], [5.138, 10.739, 9.992], [12.179, 9.809, 4.521], [7.244, 12.434, 3.734], [11.759, 10.239, 8.303], [2.977, 8.385, 11.774], [9.773, 7.437, 6.227], [3.803, 4.383, 2.376], [0.294, 13.508, 7.071]]}}, "structure_relaxed_by_dft": {"cubic_cell_side_angstrom": 13.892, "positions_angstrom": {"Ge": [[11.795, 8.042, 2.394], [1.181, 9.203, 10.374], [10.241, 11.098, 4.474], [6.678, 2.819, 3.548], [9.409, 1.723, 12.612], [2.397, 13.424, 10.67], [4.559, 0.549, 9.703], [0.715, 4.861, 11.326], [8.713, 6.746, 12.697], [10.947, 11.502, 12.97], [8.653, 9.178, 4.813], [5.365, 1.629, 11.839], [0.135, 2.383, 3.904], [8.032, 13.506, 5.904], [4.241, 10.841, 3.039], [9.14, 6.127, 2.753], [3.128, 5.508, 0.376], [6.054, 13.635, 7.819], [1.405, 1.99, 0.854], [7.3, 4.554, 10.144], [1.634, 7.571, 0.855], [13.29, 13.152, 4.752], [10.465, 12.174, 2.228], [4.057, 7.191, 9.681], [11.326, 0.088, 12.404], [7.088, 11.659, 8.946], [6.801, 0.504, 2.452], [5.394, 5.729, 13.182], [0.289, 7.351, 8.94], [8.379, 0.288, 0.53], [1.93, 10.31, 0.514], [5.194, 7.39, 7.036], [8.791, 5.01, 0.528], [3.421, 6.371, 3.699], [3.777, 10.765, 8.241], [9.569, 9.465, 9.243], [8.88, 3.244, 7.322], [12.98, 1.798, 6.991], [4.544, 12.7, 13.812], [11.664, 2.596, 9.084], [6.437, 7.919, 4.843], [2.471, 1.026, 6.216], [0.216, 0.832, 10.832], [12.422, 7.785, 12.191], [11.817, 8.663, 6.565], [5.688, 2.228, 6.909], [7.649, 2.206, 10.88]], "Se": [[4.633, 2.031, 4.72], [10.344, 12.663, 6.237], [4.92, 8.128, 2.907], [1.821, 10.874, 2.887], [12.246, 6.538, 10.153], [8.54, 2.083, 5.184], [13.45, 6.46, 13.885], [12.139, 13.579, 10.103], [10.917, 4.386, 7.347], [8.826, 1.366, 8.864], [6.304, 13.218, 12.36], [3.835, 5.657, 5.891], [13.368, 9.938, 11.847], [1.224, 7.069, 3.229], [13.589, 7.066, 6.675], [7.791, 9.961, 7.445], [8.974, 11.704, 10.376], [2.447, 3.612, 12.9], [7.126, 4.82, 7.767], [9.204, 8.512, 2.368], [10.421, 0.625, 1.984], [3.59, 2.305, 8.291], [5.007, 4.965, 10.867], [13.275, 1.55, 12.977], [1.311, 0.389, 3.458], [11.938, 1.523, 4.758], [10.505, 3.451, 0.025], [6.75, 3.893, 0.093], [8.878, 6.282, 10.39], [3.119, 8.845, 7.078], [13.848, 3.667, 1.981], [0.866, 3.286, 6.034], [4.584, 10.383, 0.457], [7.342, 5.715, 4.289], [1.617, 11.355, 9.286], [11.357, 5.759, 3.393], [12.351, 11.238, 1.139], [4.484, 0.094, 1.898], [2.303, 13.151, 13.055], [0.402, 2.918, 9.635], [8.779, 11.718, 0.504], [6.603, 7.776, 13.139], [4.296, 12.391, 6.607], [2.03, 5.684, 9.111], [10.273, 8.551, 12.894], [5.221, 10.551, 10.077], [12.34, 9.789, 4.488], [7.377, 12.455, 3.792], [11.883, 10.159, 8.322], [2.886, 8.262, 11.68], [9.763, 7.532, 6.217], [3.87, 4.433, 2.372], [0.304, 13.572, 7.136]]}}, "run_times": ["melt and quench on a learned NEP in LAMMPS, and an anneal on PET-MAD-S 1.6, 6 runs (100 atoms): 844 to 1,565 s each on 4 vCPUs (AMD EPYC).", "r²SCAN+rVV10 relaxation in VASP, 6 runs (100 atoms): 319 to 1,264 s each on 16 vCPUs (AMD EPYC, Intel Xeon).", "r²SCAN response to a field in VASP, 4 runs (100 atoms): 2,264 to 3,148 s each on 16 vCPUs (AMD EPYC).", "r²SCAN+rVV10 force constants in VASP, 4 runs (100 atoms): 411 to 595 s each on 16 vCPUs (AMD EPYC, Intel Xeon).", "r²SCAN+rVV10 elastic constants in VASP, 6 runs (100 atoms): 568 to 1,225 s each on 16 vCPUs (AMD EPYC, Intel Xeon).", "HSE06 levels in VASP, 4 runs (100 atoms): 133 to 157 s each on 16 vCPUs (AMD EPYC, Intel Xeon).", "r²SCAN optical spectrum in VASP, 4 runs (100 atoms): 314 to 632 s each on 16 vCPUs (AMD EPYC, Intel Xeon)."]}